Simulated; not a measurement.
{"formula": "Eu2MnSi2O7", "space_group": "P-42_1m", "property": "band gap and magnetic moments under pressure", "method": {"name": "r²SCAN+U (U = 1.7 eV on Mn), from cells of slightly less and more volume with the shape and atoms relaxed, at 0 K", "program": "dft", "known_error": "In our tests of r²SCAN on nine mostly stiff crystals without moments, the gap's dE/d ln V was on average 1.0 eV from the measured one and its dE/dP 7 meV per GPa, though a soft crystal's error per GPa can be many times that, and those tests say nothing of a magnet's slopes."}, "notes": ["The remaining notes are on the crystal's structure and ground state.", "r²SCAN can make the volume of a compound of divalent Eu 5% too small.", "r²SCAN puts europium's filled 4f states too high, so the real gap may be much wider than r²SCAN's.", "r²SCAN+U can choose the wrong magnetic order, or give one to a crystal that really has none."], "caution": "Some of these results are doubtful; see the notes after them.", "structure": {"cell": {"a": 8.128, "c": 5.141}, "sites": [["Eu", "4e", 0.1656, 0.6656, 0.4934], ["Mn", "2a", 0, 0, 0], ["Si", "4e", 0.3628, 0.8628, 0.0611], ["O", "2c", 0, 0.5, 0.8363], ["O", "4e", 0.3589, 0.8589, 0.7495], ["O", "8f", 0.0784, 0.1958, 0.79]], "relaxed_in": "r²SCAN+U (U = 1.7 eV on Mn)", "starting_structure": "a measured one from the Crystallography Open Database"}, "values": {"gap_slope_with_pressure_meV_per_GPa": -8.8, "gap_slope_with_log_volume_eV": 0.8, "least_direct_gap_slope_with_log_volume_eV": 0.77, "log_moment_slope_with_log_volume": 0.03, "hydrostatic_bulk_modulus_GPa": 90.9}, "ground_state": {"method": "r²SCAN+U", "program": "dft", "energy_above_hull_meV_per_atom": 0, "band_gap_eV": 0.11, "magnetic_order": "ferrimagnetic"}, "notes_on_the_results": {"notes": ["With 1% less and more volume (steps of 0.01 in ln V), and the shape and atoms relaxed, in the same magnetic order, the pressure changes by +0.93 and −0.89 GPa, which is a bulk modulus of 90.9 GPa. Each 1% of volume changes a by 0.29% and c by 0.42%.", "The r²SCAN+U gap changes by −8 meV when squeezed and by +8 meV when stretched, so dE/d ln V is 0.80 eV and dE/dP is −8.8 meV per GPa.", "The least direct gap changes by −8 meV when squeezed and by +8 meV when stretched, so its dE/d ln V is 0.77 eV and its dE/dP is −8.4 meV per GPa.", "The integral of the spin density's size, which is 1.59 μB per atom, changes by −0.03% when squeezed and by +0.03% when stretched, so d ln m/d ln V is 0.03. The net moment doesn't change.", "A slope of under 1 eV in the volume is within the method's error, so even its sign is unsure.", "The remaining notes are on the crystal's structure and ground state.", "The lowest calculated mixture of competing phases rests on the fitted energy of Mn, with which that metal's compounds are usually off by 0.1 eV for each of its atoms, and seldom by over 0.3. Alloys and other metal-rich compounds of Mn are left out in r²SCAN+U, and one of them might lower the mixture.", "Going by its formulas, the lowest mixture of competing phases holds more trivalent Eu than the crystal does. r²SCAN binds that ion too weakly, and so puts the crystal too low against that mixture."]}, "run_times": {"this_property": ["r²SCAN+U relaxation in a fixed cell, 5 runs (24 atoms, 128 k-points, spin-polarised): from 34 s (1 step) to 94 s (6 steps) on 16 vCPUs (AMD EPYC), summing to 5.2 min.", "r²SCAN+U single point with band energies, 3 runs (24 atoms, 128 k-points, spin-polarised): from 65 s (bands at 66 k-points) to 77 s (bands at 88 k-points) on 16 vCPUs (AMD EPYC), summing to 3.5 min.", "Together these used 2.3 vCPU-hours."]}}